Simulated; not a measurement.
{"formula": "Ti2FeCoRh2Al2", "space_group": "P-4m2", "property": "altermagnetism and spin splitting", "method": {"name": "r²SCAN", "program": "dft", "known_error": "Its classing of a given order agreed with a second analysis for all 137 antiferromagnets in our tests, so it is as sure as the calculated order and structure."}, "notes": ["In the calculated order, spins are opposed in all of the Co–Co pairs at 4.20 Å and in none at 5.95 Å. The real crystal's pattern can be another.", "The remaining notes are on the crystal's structure and ground state.", "r²SCAN can give a metal moments that are too large, or that the real one lacks, and can choose the wrong order."], "values": {"is_altermagnet": false, "largest_spin_moment_within_a_sphere_μB": 1.33}, "structure": {"cell": {"a": 4.204, "c": 5.951}, "sites": [["Ti", "2g", 0, 0.5, 0.2481], ["Fe", "1a", 0, 0, 0], ["Co", "1c", 0.5, 0.5, 0.5], ["Rh", "1b", 0.5, 0.5, 0], ["Rh", "1d", 0, 0, 0.5], ["Al", "2g", 0, 0.5, 0.7492]], "relaxed_in": "r²SCAN", "starting_structure": "a calculated one from the Open Quantum Materials Database"}, "ground_state": {"method": "r²SCAN", "program": "dft", "energy_above_hull_meV_per_atom": 0, "magnetic_order": "antiferromagnetic"}, "notes_on_the_results": {"notes": ["It isn't an altermagnet, since a translation takes one spin's atoms to the other's, which makes the two spins' bands the same at every k-point. None of the orders that were searched is one."]}}